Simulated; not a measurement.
{"formula": "Nb3GeN", "space_group": "Cmcm", "property": "relaxed structure and formation energy", "method": {"name": "r²SCAN", "program": "dft", "known_error": "On compounds other than oxides and halides in our tests, it missed measured formation enthalpies by 0.06 eV per atom and volumes by 1.6% on average. Its competing phases and elements may have used any of our builds. Put on one zero, their energies agreed within 0.13 meV per atom in nine of ten, but about one magnetic run in fifty ended in another state."}, "notes": ["A learned potential took the relaxation's first steps, and DFT finished it. No distortion of lower symmetry was looked for, except any that an order of spins or orbitals brings, so the crystal may be unstable against one.", "The hull is built from a list of measured and predicted phases of these elements, in the same method. Most of those were relaxed by a learned potential and then loosely by DFT, which in a few left the potential's cell as it was.", "In our tests the cohesive energies of 22 transition metals missed by 0.4 eV per atom on average, and a compound carries its elements' errors in proportion.", "The states at the Fermi level are averaged over about 0.1 eV.", "A label such as Nb1 counts that element's sites, in the structure's order.", "The formation energy is relative to bcc Nb, diamond Ge and N₂ molecules.", "Our list of phases has no other structure of this formula, so none was compared."], "structure": {"cell": {"a": 3.339, "b": 10.525, "c": 8.241}, "sites": [["Nb", "4c", 0, 0.053, 0.25], ["Nb", "8f", 0, 0.3669, 0.0476], ["Ge", "4c", 0, 0.7477, 0.25], ["N", "4a", 0, 0, 0]], "relaxed_in": "r²SCAN", "before_relaxation": {"source": "a calculated one, made by putting other elements into a structure from the Materials Project or the Crystallography Open Database and relaxing it with the learned potential PET-OMat", "space_group": "Cmcm", "cell": {"a": 3.375, "b": 10.576, "c": 8.299}, "sites": [["Nb", "4c", 0, 0.0532, 0.25], ["Nb", "8f", 0, 0.369, 0.0512], ["Ge", "4c", 0, 0.7464, 0.25], ["N", "4a", 0, 0, 0]]}}, "values": {"formation_energy_eV_per_atom": -0.836, "energy_above_hull_meV_per_atom": 28, "cohesive_energy_eV_per_atom": 6.43, "band_gap_eV": 0.0, "states_at_fermi_level_per_eV_per_atom": 0.4, "unenhanced_sommerfeld_coefficient_mJ_per_K2_per_mol_of_atoms": 0.94, "density_g_per_cm3": 8.38, "volume_Å3_per_atom": 14.48, "magnetic_order": "none", "dimensions_of_bonding": 3, "is_polar": false, "nearest_neighbours_Å": {"Nb–N": 2.13, "Nb–Ge": 2.64}, "neighbours": {"Nb1": "2 N at 2.13 Å (150° apart), 3 Ge (2 at 2.64 and 1 at 3.21 Å) and 10 Nb (4 at 3.07, 4 at 3.08 and 2 at 3.34 Å)", "Nb2": "2 N at 2.21 Å (98° apart), 3 Ge (2 at 2.67 and 1 at 2.73 Å) and 10 Nb at 2.91 to 3.34 Å", "Ge": "9 Nb (8 at 2.64 to 2.73 and 1 at 3.21 Å)", "N": "6 Nb (2 at 2.13 and 4 at 2.21 Å) [NNb₆ octahedron, angles 82 to 98°]"}, "shortest_distances_of_other_pairs_Å": {"Ge–Ge": 3.34}, "lowest_mixture_of_other_formulas": [{"formula": "Nb5Ge3", "space_group": "I4/mcm", "share_of_atoms": 0.533, "formation_energy_eV_per_atom": -0.555, "structure_is_from": "Alexandria"}, {"formula": "NbN", "space_group": "P-62m", "share_of_atoms": 0.267, "formation_energy_eV_per_atom": -1.338, "structure_is_by_analogy": true}, {"formula": "Nb2N", "space_group": "P-31m", "share_of_atoms": 0.2, "formation_energy_eV_per_atom": -1.052, "structure_is_from": "the Materials Project"}], "energy_above_that_mixture_meV_per_atom": 28}, "notes_on_the_results": {"notes": ["The relaxed crystal is itself among the listed phases, one built by analogy with a form of V₃GeN.", "No lower state came from starting with parallel spins."]}, "run_times": {"relaxation_and_ground_state": ["r²SCAN single point, 5 runs (10 atoms): from 10 s (80 k-points, spin-polarised) to 44 s (600 k-points) on 4 vCPUs (Intel Xeon), summing to 1.8 min.", "r²SCAN relaxation, 2 runs (10 atoms): 26 s (600 k-points, 6 steps) and 41 s (288 k-points, 7 steps) on 4 vCPUs (Intel Xeon 6975P-C).", "r²SCAN single point with band energies (10 atoms, 288 k-points, bands at 274 k-points): 16 s on 16 vCPUs (Intel Xeon Platinum 8259CL).", "Together these used 16 vCPU-minutes."]}}